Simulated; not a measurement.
{"material": "amorphous Zr₀.₉La₀.₁O₁.₄₂N₀.₃₅ on monolayer WS₂", "family": "amorphous insulators on monolayer channels", "design": {"channel": "WS2", "host": "Zr", "guest": "La", "share": 0.1, "nitrogen": 0.2}, "what": "one cell of amorphous Zr₀.₉La₀.₁O₁.₄₂N₀.₃₅", "formula": "La4Zr35N14O55", "method": "Quenched from the melt with the learned potential PET-MAD, which also gave the vibrations, and relaxed with its cell in r²SCAN (our DFT code). The gap with vibrations is from one snapshot, so its difference from the gap at rest is noisy. A gap is at Γ. It passes over one filled level for every 20 anions, and up to as many empty ones that are spread over fewer than ten atoms. The optical permittivity is from r²SCAN in VASP.", "check_against_measurements": {"summary": "This method failed its check, against 20 barriers for holes by photoemission on MoS₂ and WS₂ of one or more layers. A change of insulator was 1.31 eV off (root mean square), where 0.5 was allowed and predicting no change gives 1.28. The values were 1.0 eV off, and the worst, one each of TiO₂ and ZnO, 2.5 eV. Three changes of channel on silica were 0.95 eV off, against 0.57. Six conduction edges by internal photoemission were from 0.4 eV too low to 1.4 eV too high. These figures are from before hydrogen was tethered to the anions in the melt. The channel's gap, which the barrier for electrons subtracts, is unchecked, as are the density, the permittivity and the bonds.", "properties": {}}, "caveats": ["By our own rule, a cell is partly crystallised if its cations' strongest Bragg peak is over half a perfect crystal's. Glassy ones have 0.15 to 0.4 of it, and some lie between.", "The hybrid's gaps of these glasses can miss those of real films by about 2 eV either way. Silica's is 9.9 eV against a measured 8.9 (Afanas'ev and Stesmans, 2000)."], "quench_ps": 13.8, "partly_crystallised": false, "density_g_cm3": 5.538, "optical_permittivity_zz": 5.317, "gap_ev": {"r2scan": 3.176, "hse06": 4.039, "dielectric_dependent_pbe0": 4.286, "dielectric_dependent_pbe0_with_vibrations": 4.132}, "cations": {"La": {"anions_around": 7.0, "median_bond_angstrom": 2.539}, "Zr": {"anions_around": 6.257, "median_bond_angstrom": 2.148}}, "largest_force_left_ev_angstrom": 0.039, "structure_from_learned_potential": {"lattice_angstrom": [[11.314, 0.0, 0.0], [0.0, 11.314, 0.0], [0.0, 0.0, 11.314]], "sites_fractional": [["N", 0.2351, 0.7712, 0.7108], ["O", 0.5916, 0.221, 0.8651], ["La", 0.6169, 0.8951, 0.4907], ["O", 0.9238, 0.1201, 0.616], ["O", 0.8505, 0.7624, 0.1603], ["O", 0.7381, 0.5333, 0.2524], ["O", 0.0847, 0.273, 0.1163], ["O", 0.4953, 0.6706, 0.8334], ["N", 0.2534, 0.0735, 0.081], ["Zr", 0.6942, 0.3709, 0.8422], ["N", 0.5111, 0.8557, 0.0669], ["Zr", 0.041, 0.4655, 0.7698], ["O", 0.3532, 0.0838, 0.8425], ["Zr", 0.0115, 0.9569, 0.5673], ["O", 0.0967, 0.2406, 0.7222], ["O", 0.4435, 0.4864, 0.7017], ["O", 0.8011, 0.253, 0.9508], ["Zr", 0.0426, 0.5955, 0.4895], ["Zr", 0.6117, 0.7956, 0.896], ["O", 0.558, 0.9823, 0.8713], ["O", 0.7137, 0.5625, 0.7221], ["O", 0.2287, 0.277, 0.4629], ["Zr", 0.9027, 0.3702, 0.3408], ["Zr", 0.6396, 0.5265, 0.0882], ["Zr", 0.1622, 0.1518, 0.2227], ["Zr", 0.2638, 0.4245, 0.3558], ["N", 0.7466, 0.095, 0.3954], ["O", 0.2257, 0.586, 0.4774], ["Zr", 0.8177, 0.7206, 0.6791], ["O", 0.5096, 0.018, 0.3479], ["Zr", 0.4111, 0.9992, 0.0047], ["Zr", 0.5863, 0.4408, 0.3369], ["Zr", 0.2862, 0.7403, 0.528], ["La", 0.378, 0.7218, 0.1822], ["Zr", 0.1253, 0.932, 0.0504], ["O", 0.2135, 0.5254, 0.803], ["O", 0.3158, 0.2831, 0.2397], ["O", 0.1982, 0.037, 0.362], ["O", 0.9569, 0.9595, 0.4023], ["Zr", 0.7798, 0.4536, 0.5829], ["N", 0.0218, 0.3411, 0.9017], ["N", 0.1626, 0.787, 0.1586], ["Zr", 0.4389, 0.2881, 0.1039], ["Zr", 0.0949, 0.6126, 0.2071], ["O", 0.4658, 0.7306, 0.5376], ["O", 0.0858, 0.4351, 0.5924], ["O", 0.6414, 0.0639, 0.6187], ["Zr", 0.4943, 0.3566, 0.5769], ["Zr", 0.1123, 0.872, 0.3209], ["O", 0.1654, 0.0293, 0.62], ["Zr", 0.931, 0.2018, 0.8048], ["O", 0.616, 0.5209, 0.5206], ["N", 0.0067, 0.7009, 0.3381], ["Zr", 0.9329, 0.3625, 0.0542], ["O", 0.073, 0.4623, 0.3501], ["O", 0.4102, 0.2193, 0.6471], ["O", 0.0263, 0.058, 0.8952], ["O", 0.8052, 0.7554, 0.8558], ["Zr", 0.6846, 0.8586, 0.1465], ["Zr", 0.819, 0.6843, 0.3289], ["O", 0.9366, 0.59, 0.6447], ["O", 0.9024, 0.3205, 0.5223], ["O", 0.0173, 0.8174, 0.9498], ["N", 0.7364, 0.0495, 0.1613], ["O", 0.7329, 0.3515, 0.4143], ["O", 0.8714, 0.5351, 0.4362], ["Zr", 0.273, 0.9477, 0.7401], ["Zr", 0.175, 0.7064, 0.8694], ["N", 0.585, 0.3328, 0.1931], ["O", 0.6441, 0.7899, 0.6949], ["O", 0.6666, 0.7912, 0.3099], ["O", 0.0094, 0.2123, 0.3595], ["O", 0.5101, 0.5628, 0.2081], ["Zr", 0.0736, 0.2609, 0.5494], ["O", 0.7483, 0.9224, 0.9769], ["Zr", 0.8937, 0.9266, 0.8688], ["La", 0.1947, 0.2243, 0.9241], ["O", 0.26, 0.5437, 0.2228], ["Zr", 0.519, 0.1093, 0.7406], ["N", 0.0364, 0.0097, 0.188], ["Zr", 0.8746, 0.6559, 0.0062], ["O", 0.4146, 0.9692, 0.6351], ["O", 0.1024, 0.8033, 0.5147], ["N", 0.6783, 0.6898, 0.0331], ["O", 0.0099, 0.6118, 0.8704], ["Zr", 0.5479, 0.6319, 0.66], ["O", 0.556, 0.4519, 0.9417], ["O", 0.7926, 0.7556, 0.5043], ["Zr", 0.7557, 0.1858, 0.5433], ["O", 0.8006, 0.0737, 0.8214], ["O", 0.8614, 0.3708, 0.7423], ["O", 0.8553, 0.2711, 0.2013], ["N", 0.6567, 0.3196, 0.6541], ["Zr", 0.6846, 0.0999, 0.984], ["O", 0.305, 0.6416, 0.9787], ["N", 0.5163, 0.1269, 0.0831], ["La", 0.3582, 0.1015, 0.4669], ["O", 0.4221, 0.4528, 0.4253], ["O", 0.2893, 0.8152, 0.3678], ["Zr", 0.3823, 0.5162, 0.8768], ["O", 0.3431, 0.3634, 0.9664], ["O", 0.7904, 0.4817, 0.975], ["N", 0.9694, 0.5331, 0.1126], ["Zr", 0.8861, 0.0871, 0.2726], ["O", 0.2551, 0.8818, 0.9181], ["O", 0.9233, 0.8719, 0.6977], ["Zr", 0.61, 0.1445, 0.275], ["O", 0.5317, 0.2526, 0.4281]]}, "structure_after_r2scan": {"lattice_angstrom": [[11.294, -0.016, 0.222], [-0.016, 11.113, 0.142], [0.222, 0.142, 11.533]], "sites_fractional": [["N", 0.2386, 0.7721, 0.7072], ["O", 0.5932, 0.2246, 0.8675], ["La", 0.6147, 0.8954, 0.4927], ["O", 0.9299, 0.118, 0.6121], ["O", 0.8481, 0.7645, 0.1607], ["O", 0.7411, 0.5323, 0.2565], ["O", 0.0847, 0.2726, 0.1081], ["O", 0.4968, 0.6666, 0.8415], ["N", 0.252, 0.0719, 0.0751], ["Zr", 0.6944, 0.3767, 0.8447], ["N", 0.5115, 0.8559, 0.0652], ["Zr", 0.0423, 0.4671, 0.7641], ["O", 0.3603, 0.0822, 0.8398], ["Zr", 0.0166, 0.9547, 0.5641], ["O", 0.0964, 0.2419, 0.7184], ["O", 0.4455, 0.4799, 0.7129], ["O", 0.7993, 0.2539, 0.9522], ["Zr", 0.0391, 0.6013, 0.4856], ["Zr", 0.611, 0.7947, 0.9011], ["O", 0.5635, 0.9836, 0.8709], ["O", 0.7075, 0.5541, 0.7272], ["O", 0.2265, 0.2771, 0.4603], ["Zr", 0.902, 0.3731, 0.3391], ["Zr", 0.6423, 0.5224, 0.0968], ["Zr", 0.1665, 0.1563, 0.2168], ["Zr", 0.2653, 0.4291, 0.3581], ["N", 0.745, 0.0918, 0.3945], ["O", 0.2241, 0.5851, 0.472], ["Zr", 0.8158, 0.7224, 0.6791], ["O", 0.5075, 0.0188, 0.3477], ["Zr", 0.4132, 0.0036, 0.0022], ["Zr", 0.5854, 0.4387, 0.342], ["Zr", 0.2861, 0.7383, 0.5274], ["La", 0.3802, 0.7257, 0.191], ["Zr", 0.1209, 0.9301, 0.0505], ["O", 0.2131, 0.5223, 0.8028], ["O", 0.3154, 0.2856, 0.2356], ["O", 0.1998, 0.041, 0.3557], ["O", 0.96, 0.9602, 0.4048], ["Zr", 0.7774, 0.4521, 0.583], ["N", 0.0198, 0.3401, 0.897], ["N", 0.1686, 0.7897, 0.1602], ["Zr", 0.445, 0.2952, 0.1002], ["Zr", 0.0963, 0.6116, 0.202], ["O", 0.464, 0.7254, 0.5418], ["O", 0.0843, 0.4375, 0.5888], ["O", 0.6527, 0.0546, 0.6225], ["Zr", 0.4927, 0.358, 0.5805], ["Zr", 0.114, 0.8736, 0.3186], ["O", 0.1724, 0.0259, 0.6122], ["Zr", 0.9316, 0.203, 0.8044], ["O", 0.6146, 0.5198, 0.5272], ["N", 0.0065, 0.7034, 0.3317], ["Zr", 0.934, 0.3626, 0.0516], ["O", 0.073, 0.465, 0.3456], ["O", 0.41, 0.216, 0.6489], ["O", 0.0234, 0.0574, 0.895], ["O", 0.8, 0.7555, 0.8539], ["Zr", 0.6844, 0.8566, 0.1479], ["Zr", 0.818, 0.6867, 0.33], ["O", 0.9282, 0.5863, 0.6399], ["O", 0.9014, 0.3218, 0.5207], ["O", 0.0081, 0.8131, 0.9588], ["N", 0.7361, 0.0518, 0.1621], ["O", 0.7334, 0.3494, 0.4164], ["O", 0.8699, 0.5371, 0.4358], ["Zr", 0.2794, 0.9498, 0.7356], ["Zr", 0.1717, 0.7064, 0.8656], ["N", 0.5866, 0.3342, 0.1986], ["O", 0.6422, 0.7873, 0.6967], ["O", 0.6659, 0.7936, 0.3129], ["O", 0.0073, 0.2144, 0.3542], ["O", 0.5137, 0.5661, 0.2179], ["Zr", 0.071, 0.2614, 0.5492], ["O", 0.7521, 0.9231, 0.9812], ["Zr", 0.8937, 0.9254, 0.8661], ["La", 0.195, 0.2231, 0.9174], ["O", 0.2626, 0.5458, 0.2214], ["Zr", 0.5304, 0.1165, 0.7388], ["N", 0.0387, 0.0093, 0.1898], ["Zr", 0.8747, 0.6599, 0.0048], ["O", 0.4224, 0.9698, 0.6297], ["O", 0.097, 0.7912, 0.5154], ["N", 0.68, 0.6904, 0.0392], ["O", 0.0054, 0.6164, 0.8573], ["Zr", 0.5454, 0.6319, 0.6671], ["O", 0.5491, 0.4437, 0.9652], ["O", 0.7936, 0.7572, 0.5066], ["Zr", 0.7602, 0.1805, 0.5407], ["O", 0.8009, 0.0744, 0.82], ["O", 0.858, 0.3685, 0.7419], ["O", 0.8553, 0.2744, 0.2022], ["N", 0.654, 0.3084, 0.653], ["Zr", 0.6878, 0.1019, 0.985], ["O", 0.2929, 0.6393, 0.9772], ["N", 0.5158, 0.1295, 0.0808], ["La", 0.3552, 0.1022, 0.4663], ["O", 0.4201, 0.4548, 0.4306], ["O", 0.2904, 0.8172, 0.3688], ["Zr", 0.3776, 0.5151, 0.8836], ["O", 0.3354, 0.3598, 0.971], ["O", 0.7901, 0.4824, 0.9761], ["N", 0.9731, 0.536, 0.1048], ["Zr", 0.8881, 0.0874, 0.2716], ["O", 0.2445, 0.8818, 0.91], ["O", 0.927, 0.8705, 0.6976], ["Zr", 0.6127, 0.1459, 0.2763], ["O", 0.5295, 0.2544, 0.4305]]}, "run_times": ["r²SCAN and HSE06 on the channel in our DFT code, 2 runs (3 to 12 atoms): 22 to 28 s each on 16 vCPUs (AMD EPYC, Intel Xeon).", "melt, quench and vibrations of the glass with PET-MAD, 6 runs (108 atoms): 1,938 to 2,370 s each on 4 vCPUs (AMD EPYC).", "r²SCAN relaxation of the glass in our DFT code, 6 runs (108 atoms): 148 to 864 s each on 16 vCPUs (AMD EPYC, Intel Xeon).", "levels of the glass in our DFT code, once with HSE06 and twice with dielectric-dependent PBE0, 6 runs (108 atoms): 274 to 532 s each on 16 vCPUs (AMD EPYC, Intel Xeon).", "melt and quench of the film with PET-MAD, 16 runs (123 atoms): 1,666 to 1,966 s each on 4 vCPUs (AMD EPYC).", "relaxation of the sheet on the film with PET-MAD and D3, 16 runs (159 atoms): 408 to 501 s each on 4 vCPUs (AMD EPYC).", "r²SCAN+rVV10 relaxation of the stack in our DFT code, 16 runs (159 atoms): 70 to 209 s each on 16 vCPUs (AMD EPYC, Intel Xeon)."]}